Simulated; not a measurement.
{"formula": "Sm2CoScO6", "space_group": "P2_1/c", "property": "point defect", "of": {"defect": "O vacancy", "site": ["O", "4e", 0.3322, 0.0264, 0.2398]}, "method": {"name": "HSE06 supercell at one k-point, with the atoms held where r²SCAN left them after a search in PBEsol, and corrected for its size, with a higher spin's energy counted from its closed shell's by a second code", "program": "VASP 6.6.1, with our DFT code for the band gap and the permittivities, our DFT code for the energy of a higher spin against its closed shell, and pydefect 0.10.1 for the correction", "known_error": "Seven anion vacancies' levels were 0.5 eV from measured ones on average. None of those checks against measurement had a state whose energy was counted from its closed shell's by a second code, as one is here."}, "notes": ["HSE06 may make the gap of a non-magnetic compound of Co far too wide, as it does pyrite's by over 1 eV, so levels may lie nearer one edge or both than is given.", "The remaining notes are on the crystal's structure and ground state.", "Sm is calculated as trivalent, with its 4f electrons held in the core, so their moment and levels are left out. Its PAW file is pslibrary's, regenerated with an added f projector that was set by agreement with VASP.", "Sm's empty 4f level may really lie below the conduction band, and narrow the gap.", "The gap in r²SCAN is usually too narrow, unless a real 4f level lies inside it."], "caution": "Some of these results are doubtful; see the notes after them.", "values": {"host_band_gap_eV": 4.3, "stable_charges": [2, 1, 0], "further_charges_may_be_stable": true, "transition_levels": [{"charges": "+2/+1", "above_valence_band_eV": 1.95, "below_conduction_band_eV": 2.36}, {"charges": "+1/0", "above_valence_band_eV": 3.06, "below_conduction_band_eV": 1.24}]}, "structure": {"cell": {"a": 5.378, "b": 5.567, "c": 9.348, "beta": 124.58}, "sites": [["Sm", "4e", 0.2346, 0.0569, 0.7495], ["Co", "2a", 0, 0, 0], ["Sc", "2d", 0.5, 0, 0.5], ["O", "4e", 0.143, 0.2135, 0.4504], ["O", "4e", 0.2396, 0.6965, 0.4523], ["O", "4e", 0.3322, 0.0264, 0.2398]], "relaxed_in": "r²SCAN", "starting_structure": "a calculated one from the Alexandria database"}, "ground_state": {"method": "r²SCAN", "program": "our DFT code", "energy_above_hull_meV_per_atom": 9, "magnetic_order_without_4f_moments": "none"}, "notes_on_the_results": {"notes": ["Charges from +2 to 0 were calculated, in a supercell of 80 atoms whose images lie 10.8 Å apart. There, at one mean-value k-point, away from Γ, VASP relaxed eight defect structures with PBEsol, and then, with r²SCAN, the best at each charge that the defect held. A relaxation stops, often at its first step in the second functional, once it is predicted to gain under 4 meV more in the first or 8 meV in the second, and that gain is counted. One that runs out of steps may have up to 50 meV left. The size correction (after Kumagai and Oba) uses a static permittivity of 17.7 to 19.8 by axis. Of three sites it is on the one that is lowest at a charge of +2, by 0.01 and 0.02 eV in PBEsol. Its other charges were started only there, and on another site its levels may differ.", "VASP then ran HSE06 on three of the defect's structures and on the perfect cell, with the atoms held. Those are the states that were stable in r²SCAN or might become so, and the hybrid hasn't tested any other charge. The valence-band top is the perfect cell's highest level, moved by r²SCAN's step from its k-point to the true top, and the gap of 4.3 eV is HSE06's by our DFT code. The 4f electrons of Sm are held in the core, so any band edge, level or trapping that they would bring is left out.", "As the Fermi level rises through the gap, the defect's charge goes from +2 to +1, then 0. (+2/+1) lies 1.95 eV above the valence-band top and 2.36 eV below the conduction-band bottom. (+1/0) lies 3.06 eV above the valence-band top and 1.24 eV below the conduction-band bottom. No negative state was found to be stable in the gap.", "At a charge of +2, with two unpaired electrons and 86% of the atoms' spin on one Co, its nearest Co (at first 1.92 Å away) moves about 0.05 Å outwards, its nearest Sc (at first 2.06 Å away) moves about 0.15 Å outwards, and its nearest Sm (at first 2.32 Å away) moves about 0.2 Å outwards. At a charge of +1, with one unpaired electron and 85% of the atoms' spin on one Co, its nearest Co (at first 1.92 Å away) moves about 0.05 Å inwards, its nearest Sc (at first 2.06 Å away) moves about 0.15 Å outwards, and its nearest Sm (at first 2.32 Å away) moves about 0.15 Å outwards. At a charge of 0, its nearest Co (at first 1.92 Å away) moves about 0.2 Å inwards, its nearest Sc (at first 2.06 Å away) moves about 0.05 Å outwards, and its nearest Sm (at first 2.32 Å away) moves by under 0.05 Å on average.", "Where a closed shell's last filled and first empty orbitals lay close in energy and were at least partly localised, our DFT code relaxed it in r²SCAN both without spin and as a triplet. For the charge of +2, where they lay 0.94 eV apart, the triplet was then relaxed in VASP too, and there it lies 0.24 eV lower than the closed shell, and so takes its place. Our DFT code then ran HSE06 on both spins, each held at its own structure in r²SCAN. The higher spin's energy is VASP's for the closed shell plus our DFT code's difference, and its atoms' spins are our DFT code's, by Hirshfeld's partition. In HSE06 the triplet at +2 is 0.37 eV lower than the closed shell, and takes its place. No state with opposed spins and no net moment was sought.", "No run was made at a negative charge, since the search stops where PBEsol shows no level of the defect's own for more electrons, so such a state isn't ruled out.", "Each charge's spin was chosen at a k-point that splits degenerate levels, and in PBEsol unless another came close there or a triplet was run as above, so a higher one may be the true one. The host's Co may turn high-spin beside a defect, which wasn't sought, so lower states may have been missed."]}, "run_times": {"this_property": ["Our DFT code, r²SCAN single point (20 atoms, 36 k-points): 12 s on 4 vCPUs (Intel Xeon).", "Our DFT code, HSE06 single point with band energies (20 atoms, 54 k-points, bands at 3 k-points): 1.9 min on 16 vCPUs (AMD EPYC).", "Our DFT code, r²SCAN single point with band energies (20 atoms, 90 k-points, bands at 4 k-points): 24 s on 4 vCPUs (Intel Xeon).", "Our DFT code, r²SCAN DFPT Γ-point phonons, permittivity and Born charges with their ground state (20 atoms, 72 k-points, 288-point k-mesh for the field's response in a reduced basis): 17 min on 16 vCPUs (Intel Xeon).", "pydefect, finite-size charge corrections, 13 runs: 2 to 4 s each on 4 vCPUs, summing to 33 s.", "Our DFT code, r²SCAN relaxation of a supercell's atoms, to compare its spins, 2 runs (79 atoms, 1 k-point): 50 s (2 steps) and 35 min (spin-polarised, 4 steps) on 4 vCPUs (Intel Xeon).", "Our DFT code, HSE06 single point of a supercell, to compare its spins, 2 runs (79 atoms, 1 k-point): 3.6 min and 30 min (spin-polarised) on 4 vCPUs (Intel Xeon).", "Its runs, timed or not, include those on the perfect crystal, and the semilocal search for the defect's structures."]}}